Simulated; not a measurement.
{"formula": "Y20Si12C", "space_group": "P2/m", "property": "orbital make-up of the electronic states", "method": {"name": "r²SCAN, with Löwdin's projections of the states", "program": "our DFT code", "known_error": "In our tests on 61 crystals, our DFT code and VASP agreed within 0.05 eV on a centre and 1 point on a share nine times in ten, but another choice of orbitals often changes a share by 10 to 60% of itself, and typically moves a centre by 0.1 eV, or by 0.3 for an early metal's d and 0.7 for a metal's p."}, "notes": ["Our DFT code projects the states on free atoms' orbitals, made orthogonal by Löwdin's method, and our own script averages over energy, so counts and shares are approximate.", "A shell's centre is the mean energy of the middle 80% of its filled states, over all its element's atoms, and its marks are the means around their 10% and 90% points. Its count includes its share of the bonds, so a formally empty shell has one too.", "Energies are from the Fermi level, and states are counted down to −17 eV. A shell may have gaps between its marks, so its centre is a mean and needn't be a level. Weight in a distant band can pull a mark far out, and the centre too.", "Densities of states are of both spins, and are converged to about 5%, except beside narrow peaks and in dips. Those at the Fermi level are averaged over about 0.1 eV, so beside a steep edge they take in its tail.", "The rest of the states lies in shells that aren't named, such as most elements' outer s, or in no orbital, as between the atoms. Most metals' empty p shells aren't projected on, so their neighbours' counts and shares take in part of that weight.", "The d shell of Y is wide enough to take in part of the neighbours' states, so its weight in the filled states and at the Fermi level can be too high."], "values": {"filled_shells": {"Y 4d": {"electrons_per_atom": 2.0, "centre_eV": -2.01, "lower_mark_eV": null, "upper_mark_eV": -0.4}, "Si 3p": {"electrons_per_atom": 3.2, "centre_eV": -2.05, "lower_mark_eV": -3.5, "upper_mark_eV": -1.0}, "C 2p": {"electrons_per_atom": 3.3, "centre_eV": -1.98, "lower_mark_eV": -3.2, "upper_mark_eV": -1.0}}, "states_at_the_fermi_level_per_eV_per_atom": 0.52, "mean_states_per_eV_per_atom_in_ranges_from_the_fermi_level": {"−1.5 to 0 eV": 0.64, "−0.3 to 0 eV": 0.45, "0 to 0.3 eV": 0.52, "0 to 1.5 eV": 0.68}, "shares_at_the_fermi_level_percent": {"Y 4d": 84, "Si 3p": 7, "C 2p": 1, "the rest": 8}, "states_at_the_fermi_level_per_eV_per_atom_of_its_element": {"Y 4d": 0.72, "Si 3p": 0.1, "C 2p": 0.15}}, "structure": {"cell": {"a": 6.428, "b": 14.641, "c": 8.457, "beta": 90}, "sites": [["Y", "2i", 0, 0.3375, 0], ["Y", "2j", 0.5, 0.3283, 0], ["Y", "2k", 0, 0.1705, 0.5], ["Y", "2l", 0.5, 0.1627, 0.5], ["Y", "2m", 0.226, 0, 0.765], ["Y", "2n", 0.2555, 0.5, 0.2561], ["Y", "4o", 0.2266, 0.1176, 0.1179], ["Y", "4o", 0.252, 0.3785, 0.6214], ["Si", "2m", 0.2382, 0, 0.3992], ["Si", "2n", 0.2597, 0.5, 0.8947], ["Si", "4o", 0.2426, 0.1997, 0.8007], ["Si", "4o", 0.2531, 0.3032, 0.3028], ["C", "1a", 0, 0, 0]], "relaxed_in": "r²SCAN", "starting_structure": "a calculated one from the Materials Project"}, "ground_state": {"method": "r²SCAN", "program": "our DFT code", "energy_above_hull_meV_per_atom": 4, "magnetic_order": "none"}, "notes_on_the_results": {"notes": ["Part of Y 4d lies far down, among the s bands, which pull its lower mark down to −6.1 eV, so that isn't given as a value.", "Within 1.5 eV of the Fermi level the density of states, per eV and atom and averaged over about 0.1 eV, is highest (1.29) at −1.15 eV. It stays above half of that from −2.43 to −0.88 eV, which reaches beyond those 1.5 eV. Within 1.5 eV of the Fermi level it is lowest (0.18) at −0.60 eV."]}, "run_times": {"this_property": ["Our DFT code, r²SCAN single point with density of states (33 atoms, 90 k-points, 400-point k-mesh for the density of states): 3.3 min on 16 vCPUs (AMD EPYC)."]}}